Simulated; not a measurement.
{"formula": "Sr4SbI5", "space_group": "C2/m", "property": "electric field gradients and quadrupole couplings", "method": {"name": "r²SCAN+rVV10", "program": "dft", "known_error": "In our tests on 74 crystals, 83 quadrupole couplings of various elements lay typically 10% from the measured ones, and within 25% four times in five, though small ones can be far off."}, "notes": ["The gradients are for atoms at rest. Vzz is the tensor's principal value of largest size. A coupling is the size of eQVzz/h, for the isotope's tabulated quadrupole moment Q (Stone, IAEA, INDC(NDS)-0833, 2021). A site's number counts its element's sites in the structure's order.", "Spin–orbit coupling is left out, which can move the gradients at and beside Sb and I. In our tests it moved some heavy elements' by next to nothing, and Bi's in Bi₂Se₃ by over half.", "The remaining notes are on the crystal's structure and ground state.", "The gap of a halide in r²SCAN+rVV10 is typically 25 to 35% too narrow, by our tests."], "caution": "Some of these results are doubtful; see the notes after them.", "values": {"sites": {"Sr1": {"Vzz_1e21_V_per_m2": -2.39, "asymmetry": 0.25, "isotope": "87Sr", "quadrupole_coupling_size_MHz": 17.6, "highest_NQR_line_MHz": 2.92}, "Sr2": {"Vzz_1e21_V_per_m2": 3.09, "asymmetry": 0.67, "isotope": "87Sr", "quadrupole_coupling_size_MHz": 22.8, "highest_NQR_line_MHz": 3.65}, "Sb": {"Vzz_1e21_V_per_m2": 1.73, "asymmetry": 0.8, "isotope": "121Sb", "quadrupole_coupling_size_MHz": 22.7, "highest_NQR_line_MHz": 6.2}, "I1": {"Vzz_1e21_V_per_m2": -15.8, "asymmetry": 0.54, "Vzz_axis": "at 89° to its shortest bond (to Sr)", "isotope": "127I", "quadrupole_coupling_size_MHz": 264, "highest_NQR_line_MHz": 75.3}, "I2": {"Vzz_1e21_V_per_m2": 5.92, "asymmetry": 0.15, "Vzz_axis": "towards a neighbouring Sr", "isotope": "127I", "quadrupole_coupling_size_MHz": 98.5, "highest_NQR_line_MHz": 29.4}, "I3": {"Vzz_1e21_V_per_m2": -1.97, "asymmetry": 0.78, "Vzz_axis": "at 67° to its shortest bond (to Sr)", "isotope": "127I", "quadrupole_coupling_size_MHz": 32.8, "highest_NQR_line_MHz": 8.99}}}, "structure": {"cell": {"a": 20.51, "b": 4.753, "c": 9.249, "beta": 105.79}, "sites": [["Sr", "4i", 0.1637, 0, 0.1038], ["Sr", "4i", 0.4959, 0, 0.7586], ["Sb", "2a", 0, 0, 0], ["I", "2c", 0, 0, 0.5], ["I", "4i", 0.3319, 0, 0.1535], ["I", "4i", 0.3281, 0, 0.6488]], "relaxed_in": "r²SCAN+rVV10", "starting_structure": "a calculated one from the Alexandria database"}, "ground_state": {"method": "r²SCAN+rVV10", "program": "dft", "energy_above_hull_meV_per_atom": 8, "magnetic_order": "none"}, "notes_on_the_results": {"notes": ["By Löwdin's projections, I1's p orbital along the axis of Vzz holds 1.86 electrons, and the two across it 1.75 each on average; I2's p orbital along the axis of Vzz holds 1.76 electrons, and the two across it 1.80 each on average; I3's p orbital along the axis of Vzz holds 1.79 electrons, and the two across it 1.78 each on average. These counts move charge from anions to cations, so they compare only between sites with like neighbours, and to about 0.03 electron. In our tests an imbalance of under 0.2 electron followed the gradient poorly.", "Where the asymmetry is near 1, Vzz's sign and axis say little."]}, "run_times": {"this_property": ["r²SCAN+rVV10 single point with electric field gradients (10 atoms, 96 k-points): 10 s on 16 vCPUs (Intel Xeon).", "r²SCAN+rVV10 single point (10 atoms, 96 k-points): 20 s on 16 vCPUs (Intel Xeon).", "Together these used 8.0 vCPU-minutes."]}}